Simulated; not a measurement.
{"formula": "Mg8Mn", "space_group": "I4/mmm", "property": "orbital make-up of the electronic states", "method": {"name": "r²SCAN, with Löwdin's projections of the states", "program": "our DFT code", "known_error": "In our tests on 61 crystals, our DFT code and VASP agreed within 0.05 eV on a centre and 1 point on a share nine times in ten, but another choice of orbitals often changes a share by 10 to 60% of itself, and typically moves a centre by 0.1 eV, or by 0.3 for an early metal's d and 0.7 for a metal's p."}, "notes": ["Our DFT code projects the states on free atoms' orbitals, made orthogonal by Löwdin's method, and our own script averages over energy, so counts and shares are approximate.", "A shell's centre is the mean energy of the middle 80% of its filled states, over all its element's atoms, and its marks are the means around their 10% and 90% points. Its count includes its share of the bonds, so a formally empty shell has one too.", "Energies are from the Fermi level, and states are counted down to −12 eV. A shell may have gaps between its marks, so its centre is a mean and needn't be a level. Weight in a distant band can pull a mark far out, and the centre too.", "Densities of states are of both spins, and are converged to about 5%, except beside narrow peaks and in dips. Those at the Fermi level are averaged over about 0.1 eV, so beside a steep edge they take in its tail.", "The remaining notes are on the crystal's structure and ground state.", "r²SCAN can give a metal moments that are too large, or that the real one lacks, and can choose the wrong order."], "caution": "Some of these results are doubtful; see the notes after them.", "values": {"filled_shells": {"Mn 3d": {"electrons_per_atom": 5.6, "centre_eV": -3.58, "lower_mark_eV": -4.1, "upper_mark_eV": -1.5}}, "states_at_the_fermi_level_per_eV_per_atom": 0.47, "mean_states_per_eV_per_atom_in_ranges_from_the_fermi_level": {"−1.5 to 0 eV": 0.4, "−0.3 to 0 eV": 0.45, "0 to 0.3 eV": 0.48, "0 to 1.5 eV": 0.52}, "shares_at_the_fermi_level_percent": {"Mn 3d": 15, "the rest": 85}, "states_at_the_fermi_level_per_eV_per_atom_of_its_element": {"Mn 3d": 0.65}}, "structure": {"cell": {"a": 9.333, "c": 4.473}, "sites": [["Mg", "8h", 0.3378, 0.3378, 0], ["Mg", "8i", 0.3284, 0, 0], ["Mn", "2a", 0, 0, 0]], "relaxed_in": "r²SCAN", "starting_structure": "a calculated one from the Alexandria database"}, "ground_state": {"method": "r²SCAN", "program": "our DFT code", "energy_above_hull_meV_per_atom": 53, "magnetic_order": "ferromagnetic"}, "notes_on_the_results": {"notes": ["Within 1.5 eV of the Fermi level the density of states, per eV and atom and averaged over about 0.1 eV, is highest (0.68) at the upper end of that range. Within 1.5 eV of the Fermi level it is lowest (0.38) at −1.40 eV.", "The rest of the states lies in shells that aren't named, such as most elements' outer s, or in no orbital, as between the atoms. At the Fermi level it is so large that the named shells are a poor description. Most metals' empty p shells aren't projected on, so their neighbours' counts and shares take in part of that weight."]}, "run_times": {"this_property": ["Our DFT code, r²SCAN single point with density of states, 2 runs (9 atoms, 16×16×16 k-mesh for the density of states, spin-polarised): 48 s (9×9×9 k-mesh) and 75 s (13×13×13 k-mesh) on 16 vCPUs (AMD EPYC)."]}}